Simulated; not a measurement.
{"formula": "AuIn2", "space_group": "Fm-3m", "property": "the elastic constants, and the bulk, shear and Young's moduli", "method": {"name": "small strains, starting from the crystal as relaxed in rVV10", "program": "VASP 6.6.1", "run_in": "rVV10", "as_run": ["VASP strained the relaxed crystal, in rVV10."], "in_general": "The cell is strained slightly along each independent direction, its atoms are relaxed, and the elastic constants are read from the stresses, in the ground state's own method and magnetic order. The moduli are Hill's means for a dense polycrystal at 0 K. They say how a perfect crystal gives at first, and nothing of when it yields or breaks. Our DFT code, VASP or ABINIT gives the forces and stresses, and our own scripts fit the constants to them. Outside our DFT code they also relax the atoms, and they correct VASP's stress for its cutoff."}, "notes": ["VASP strained the relaxed crystal, in rVV10."], "values": {"bulk_modulus_in_GPa": 50, "shear_modulus_in_GPa": 15, "Young's_modulus_in_GPa": 41}, "structure": {"cell": {"a": 6.768}, "sites": [["Au", "4a", 0, 0, 0], ["In", "8c", 0.25, 0.25, 0.25]], "relaxed_in": "rVV10", "starting_structure": "a measured one from the Crystallography Open Database"}, "notes_on_the_results": {"notes": ["Elastic constants in GPa (atoms relaxed under strains of about 2%): C₁₁ = 68.6, C₁₂ = 40.7, C₄₄ = 15.6.", "A polycrystal, by Hill's mean: bulk modulus 50.0 GPa, shear modulus 14.9 GPa, Young's modulus 40.7 GPa, Poisson's ratio 0.36."]}, "run_times": {"this_calculation": ["The learned potential PET-OMat, finite-difference Hessian to precondition DFT's relaxation, 2 runs (3 atoms): 9 to 11 s each on 4 vCPUs (Intel Xeon).", "VASP, rVV10 relaxation in a fixed cell for the elastic constants, 2 runs (3 atoms, 16×16×16 k-mesh, 3 steps): 6.4 to 8.1 min each on 16 vCPUs (Intel Xeon).", "Together these used 3.9 vCPU-hours."]}}